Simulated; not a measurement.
{"formula": "Co2VAl", "space_group": "Fm-3m", "property": "surface energy and work function", "of": {"face": "(1 1 0)", "termination": "Co2VAl, with Co2VAl at 2.02 Å beneath it as cut"}, "method": {"name": "r²SCAN on a slab", "program": "dft", "known_error": "In our r²SCAN tests on four faces of Fe and Ni, work functions were 0.25 to 1.0 eV too low, and Fe's mean surface energy matched measurement; other magnets' are untested."}, "notes": ["Those differ slightly, which adds to the error of any difference between the runs, and can by itself fail a check.", "The slab was started in the crystal's magnetic order, and no other was tried at the face.", "The surface stress is rough: in our test on one face of a metal, it went from 0.8 to 1.9 N/m with the mesh and the thickness.", "The moments are sizes, for each element's outermost atoms, however deep those lie. Each is within a sphere whose radius is about 0.4 of its atom's shortest bond, so a change in that bond at the face changes the value by that alone.", "The cut breaks 17.3 Co–Al (2.48 Å), 17.3 Co–Co (2.86 Å), 17.3 Co–V (2.48 Å) and 17.3 V–Al (2.86 Å) bonds per nm², for the two new faces together.", "The slab is bare and stoichiometric. A learned potential (PET-OMat) chose its cut and starting positions, from which r²SCAN relaxed it. A reconstruction may have been missed, and no other thickness was tried.", "The remaining notes are on the crystal's structure and ground state.", "r²SCAN can give a metal moments that are too large, or that the real one lacks, and can choose the wrong order."], "structure": {"cell": {"a": 5.72}, "sites": [["Co", "8c", 0.25, 0.25, 0.25], ["V", "4a", 0, 0, 0], ["Al", "4b", 0.5, 0.5, 0.5]], "relaxed_in": "r²SCAN", "starting_structure": "a calculated one from the Materials Project", "slab": {"atoms": 24, "thickness_A": 12.1, "surface_cell": {"a": 4.04, "b": 5.72, "gamma": 90.0}}}, "values": {"surface_energy_J_per_m2": 2.68, "work_function_eV": 4.78, "tensile_surface_stress_averaged_over_directions_N_per_m": 2.3, "outer_atoms_move_out_from_slab_middle_A": {"V": -0.04, "Al": 0.11, "Co": -0.12}, "moment_within_spheres_of_topmost_atoms_μB": {"Co": 1.09}, "their_moment_within_spheres_in_the_crystal_μB": {"Co": 1.12}}, "ground_state": {"method": "r²SCAN", "program": "dft", "energy_above_hull_meV_per_atom": 0, "magnetic_order": "ferromagnetic"}, "run_times": {"this_property": ["The learned potential PET-OMat, first guess at the structure, which DFT may not use (4 atoms): 13 s on 4 vCPUs (AMD EPYC).", "The learned potential PET-OMat, screening and relaxations of candidate slabs, 3 runs (at most 96 atoms): from 17 s (1 face) to 42 s (7 faces) on 16 vCPUs (Intel Xeon), summing to 79 s.", "r²SCAN relaxation in a fixed cell, 4 runs (spin-polarised, cell with vacuum): from 22 s (16 atoms, 81 k-points, 5 steps) to 3.0 min (32 atoms, 54 k-points, 7 steps) on 16 vCPUs (AMD EPYC), summing to 5.2 min.", "r²SCAN single point, 7 runs (spin-polarised): from 26 s (16 atoms, 196 k-points, cell with vacuum) to 3.7 min (32 atoms, 112 k-points, cell with vacuum) on 16 vCPUs (AMD EPYC), summing to 11 min.", "r²SCAN single point, 3 runs (4 atoms, spin-polarised): from 56 s (3,920 k-points) to 2.2 min (4,620 k-points) on 4 vCPUs (AMD EPYC), summing to 4.3 min.", "r²SCAN relaxation in a fixed cell, with its SCF unconverged, 2 runs (spin-polarised, cell with vacuum): 6.4 min (16 atoms, 81 k-points, 2 steps) and 17 min (32 atoms, 54 k-points) on 16 vCPUs (AMD EPYC).", "r²SCAN relaxation in a fixed cell (16 atoms, 81 k-points, spin-polarised, cell with vacuum, 6 steps): 6.5 min on 16 vCPUs (AMD EPYC).", "r²SCAN relaxation in a fixed cell (32 atoms, 54 k-points, spin-polarised, cell with vacuum, 10 steps): 85 min on 32 vCPUs (AMD EPYC).", "r²SCAN single point (16 atoms, 196 k-points, spin-polarised, cell with vacuum): 78 s on 16 vCPUs (AMD EPYC).", "Together these used 58 vCPU-hours.", "These runs were for 6 cuts of its faces together."]}}